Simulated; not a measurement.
{"formula": "Rb3CuCd2F9", "space_group": "C2/m", "property": "magnetic ground state among collinear orders", "method": {"name": "r²SCAN+U (U = 3 eV on Cu)", "program": "dft", "known_error": "It can choose the wrong order, or give one to a crystal that really has none, and on three antiferromagnets of divalent Cu in our tests, r²SCAN with a U made the strongest coupling 1.3 to 1.9 times the measured one. Its competing phases and elements may have used any of our builds. Put on one zero, their energies agreed within 0.13 meV per atom in nine of ten, but about one magnetic run in fifty ended in another state."}, "notes": ["The moments are spins alone, and a site's is that within a sphere whose radius is about 0.4 of its atom's shortest bond.", "A label such as F3 counts that element's sites, in the structure's order.", "In our tests on five chlorides and bromides, the gap in r²SCAN with a U was up to 1.5 eV too narrow. We have tested no fluoride, whose gap may be several eV too narrow.", "With a U, an order of the d orbitals can distort a crystal far more than it really does."], "caution": "Some of these results are doubtful; see the notes after them.", "values": {"magnetic_order": "antiferromagnetic", "kind_of_order_is_decided_in_this_method": true, "net_moment_μB_per_formula_unit": 0.0, "site_moments_μB": {"Cu": [0.81, -0.81], "F3": [0.04, -0.04]}, "list_of_orders": [{"order": "the ground state's order (spins opposed in all of the Cu–Cu pairs at 6.06 Å and none at 7.46 Å)", "energy_meV_per_magnetic_atom": -1.3}, {"order": "spins opposed in all of the Cu–Cu pairs at 6.06 Å and all at 7.46 Å", "energy_meV_per_magnetic_atom": -1.3}, {"order": "spins opposed in half of the Cu–Cu pairs at 6.06 Å and all at 7.46 Å", "energy_meV_per_magnetic_atom": -1.0}, {"order": "spins opposed in half of the Cu–Cu pairs at 6.06 Å and none at 7.46 Å", "energy_meV_per_magnetic_atom": -1.0}, {"order": "parallel spins", "energy_meV_per_magnetic_atom": 0}]}, "structure": {"cell": {"a": 10.458, "b": 6.125, "c": 7.459, "beta": 91.36}, "sites": [["Rb", "2a", 0, 0, 0], ["Rb", "4i", 0.3367, 0, 0.3326], ["Cu", "2c", 0, 0, 0.5], ["Cd", "4i", 0.3301, 0, 0.821], ["F", "2b", 0, 0.5, 0], ["F", "4e", 0.25, 0.25, 0], ["F", "4i", 0.145, 0, 0.6594], ["F", "8j", 0.0872, 0.2422, 0.3461]], "relaxed_in": "r²SCAN+U (U = 3 eV on Cu)", "starting_structure": "a calculated one from the Alexandria database"}, "ground_state": {"method": "r²SCAN+U", "program": "dft", "energy_above_hull_meV_per_atom": 7}, "notes_on_the_results": {"notes": ["By their coarse meshes of k-points, the list's energies can be several meV off.", "The crystal's relaxation began in space group P-3m1 with 15 atoms in the primitive cell, and didn't keep that symmetry.", "Spins are opposed in all of the Cu–Cu pairs at 6.06 Å and in none at 6.13 Å. The spins form alternating (100) layers, 5.2 Å apart. With its spins parallel, the net moment is 1.00 μB per formula unit, which counts the spin outside the spheres too.", "This is the lowest state found from seven collinear starts. The list's distances and energies, per Cu, are from rougher runs with fewer k-points, on the structure relaxed from parallel spins. With the full k-points, and relaxed only where that promised a gain, this state lies 1.3 meV per Cu below parallel spins. Relaxing this order promised next to no gain, so its structure is the one to which the parallel start relaxed. The list leaves out further states, from −0.1 up.", "The electrons with a U may settle in several states, and this is the lowest that a search found in this cell. The orbitals with a U have less symmetry than the starting structure, and the atoms were free to follow. A run that starts from free atoms' orbitals, with high parallel spins, ends instead in a metal. That lies 33 meV per atom above the lowest state that a search of the orbitals finds, with both on a starting guess that a learned potential had relaxed and DFT hadn't."]}}